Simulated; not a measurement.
{"material": "amorphous SiO₂/largely crystalline HfO₂ with an oxide layer of 50% Bi and 50% La", "family": "dipole layers between amorphous silica and largely crystalline hafnia", "design": {"dopant": "La", "codopant": "Bi", "share": 50}, "added_cations_1e14_per_cm2": {"Bi": 3.63, "La": 3.63}, "method": "Learned potentials made this structure. NEP89 quenched the two films, and PET-MAD relaxed them, and then, with every mass set to 25 u, melted the middle of the stack at 5000 K, held it at 3200 K for 4.5 ps, cooled it to 1400 K in 9 ps and then to 100 K, and relaxed it. r²SCAN at 500 eV (PAW, Γ point, dipole correction) then relaxed it for up to 12 steps, towards 0.12 eV/Å. Atoms tagged 0 stayed where the potentials put them, and those tagged 2 moved as one body. The undoped stacks' and crystalline oxides' values were calculated beforehand in the DFT code, with the same PAW files. A threshold shift is the vacuum step of a blank, which is the same stack with a layer of HfO₂, less this stack's.", "check_against_measurements": "This method missed its check: for six elements, differences between mean shifts were 0.32 V off, where 0.25 was allowed and predicting no change gives 0.44. That supports a large change's direction, and not its size. The other quantities are unchecked. No measured shift was compared for Bi.", "limits": "There is no silicon channel, gate metal or fixed charge, and the layer was put at the interface by hand. The potentials have no explicit long-range electrostatics. PET-MAD's energies favour large dipoles more than r²SCAN's do, so it probably exaggerates differences between layers. The slab's free faces can set its gap. The melt's height is fixed by an assumed volume for each oxide, which the added thickness mostly repeats.", "note": "This is one small glass. Its step scatters from glass to glass by 0.6 to 1.2 V, depending on the layer, so only the mean of many is a prediction. A state's shares are as the DFT code divides it among the atoms, and another division would give other shares.", "zero_of_the_shifts": "The blank only adds HfO₂ to HfO₂, which should shift nothing, yet its vacuum step lies 0.26 ± 0.05 V from that of the stack with no layer, for an unknown cause. So the zero of these shifts is unsure by about that much, and those from the blank were mostly more negative than the measured ones.", "threshold_shift_of_all_cells_V": {"mean": -0.727, "standard_error": 0.077, "cells": 128, "mean_from_the_stack_with_no_layer": -0.463}, "r2SCAN": {"vacuum_step_hafnia_less_silica_eV": -0.663, "slab_gap_eV": 3.572, "highest_filled_state_shares": {"O": 0.79, "Si": 0.0, "Hf": 0.02, "Bi": 0.16, "La": 0.03}, "lowest_empty_state_shares": {"O": 0.45, "Si": 0.01, "Hf": 0.06, "Bi": 0.46, "La": 0.02}, "threshold_shift_V": -1.195, "largest_force_left_eV_per_angstrom": 0.086, "dopants": {"Bi": {"effective_coordination_number": 3.56, "oxygen_bond_angstrom": 2.178, "share_of_its_oxygens_on_Si": 0.21, "share_of_its_oxygens_on_Hf": 0.57}, "La": {"effective_coordination_number": 4.53, "oxygen_bond_angstrom": 2.389, "share_of_its_oxygens_on_Si": 0.44, "share_of_its_oxygens_on_Hf": 0.44}}, "Si_O_Si_bridges": 44, "oxygens_on_one_Si": 8, "O_O_bonds": 0}, "structure_from_the_learned_potentials": {"cell_angstrom": [10.5, 10.5, 30.0], "elements": "O O Si O Si O O O O O Si Si O O O O O O O Si O O Si O O O O O Si O O O O Si O Si O Si O O Si O O O Si O O O Si O Si Si Si Si Si O O O O O O O O O Si Si Si Si O Si O Si Hf O O O Hf Hf O O O O O O Hf Hf O O O O O O O O O O O O O O O Hf Hf O O Hf Hf O O Hf Hf O O O Hf O O Hf Hf Hf O Hf O O O O O Hf O O Hf Hf O Hf O O O O Hf Hf O O Hf Hf Bi O O La Bi O O O O La O O La Bi O Bi La O O O", "tags": "00010011011110000011101100110101000001010110010010111111110011111000000011221221212122212111122122222211211112222122112211212112221121111212111211111111111111111111", "positions_angstrom": [[3.497, 2.172, 6.503], [4.709, 10.22, 8.83], [0.591, 2.062, 8.865], [7.514, 2.548, 9.828], [2.102, 1.363, 6.513], [1.678, 7.81, 5.405], [0.715, 2.066, 10.472], [1.858, 5.661, 12.465], [9.574, 1.588, 8.521], [8.902, 0.014, 10.382], [6.986, 4.107, 10.065], [0.238, 5.625, 12.148], [3.899, 5.945, 10.723], [1.025, 2.388, 5.848], [9.637, 4.157, 6.596], [4.038, 8.484, 6.057], [7.383, 0.137, 8.472], [5.687, 0.768, 6.663], [5.432, 0.529, 11.089], [3.906, 7.407, 10.025], [10.476, 6.016, 10.584], [10.448, 8.305, 9.138], [4.522, 1.0, 9.808], [8.166, 5.115, 10.501], [1.365, 6.654, 7.786], [8.922, 6.267, 8.216], [8.48, 7.767, 10.447], [2.918, 10.249, 15.171], [2.509, 8.99, 6.163], [0.01, 9.021, 11.72], [2.26, 10.498, 5.638], [3.075, 1.15, 10.47], [4.19, 7.248, 8.434], [8.236, 1.189, 9.34], [9.948, 6.637, 5.87], [6.011, 10.142, 7.804], [7.526, 5.428, 6.176], [3.084, 9.113, 14.08], [5.747, 3.474, 6.578], [6.033, 4.003, 11.394], [4.978, 2.168, 7.117], [10.112, 4.234, 12.616], [2.748, 3.612, 11.068], [4.911, 2.234, 8.76], [9.001, 5.64, 6.724], [4.919, 8.379, 10.818], [5.216, 6.1, 6.538], [1.629, 1.094, 8.061], [2.115, 2.136, 11.327], [0.963, 3.523, 8.225], [5.091, 9.617, 11.884], [9.03, 6.314, 9.841], [5.798, 4.676, 12.927], [3.171, 4.976, 11.78], [9.576, 9.014, 10.387], [2.362, 7.919, 10.055], [3.946, 7.864, 14.721], [1.794, 1.837, 12.863], [6.573, 4.87, 8.63], [2.074, 9.091, 7.716], [9.665, 9.133, 14.275], [6.315, 3.933, 14.26], [1.474, 3.755, 15.197], [4.116, 4.69, 13.082], [0.131, 8.436, 13.238], [6.244, 4.941, 7.024], [4.938, 7.596, 7.066], [1.471, 7.997, 8.711], [6.199, 8.6, 7.338], [1.042, 6.544, 6.186], [1.518, 5.007, 5.903], [0.704, 3.779, 6.622], [9.853, 9.033, 20.418], [8.111, 10.38, 20.953], [6.374, 6.52, 22.78], [9.874, 3.997, 22.59], [6.414, 3.756, 20.461], [8.124, 5.405, 23.072], [8.119, 9.284, 24.526], [4.576, 6.251, 16.903], [6.374, 3.996, 22.588], [8.069, 5.149, 20.891], [2.873, 6.519, 22.781], [9.764, 7.696, 18.669], [4.623, 5.406, 23.072], [1.122, 0.157, 23.058], [8.126, 6.845, 24.592], [0.97, 1.638, 17.074], [9.872, 1.276, 22.772], [2.936, 10.451, 18.848], [6.32, 7.642, 18.715], [9.915, 5.2, 19.118], [4.707, 2.62, 20.51], [4.621, 9.285, 24.53], [4.623, 6.844, 24.595], [1.19, 5.155, 20.913], [6.37, 9.248, 22.576], [4.621, 4.031, 24.541], [9.873, 6.522, 22.77], [4.621, 1.589, 24.586], [9.874, 9.251, 22.574], [6.374, 7.994, 24.162], [4.558, 6.383, 19.157], [4.621, 10.382, 20.858], [2.873, 9.246, 22.576], [8.055, 6.351, 19.19], [9.894, 3.776, 20.539], [1.103, 2.615, 20.62], [6.201, 6.217, 12.829], [1.122, 5.405, 23.071], [9.874, 7.993, 24.157], [1.124, 4.031, 24.543], [1.122, 1.588, 24.589], [4.637, 7.853, 20.62], [2.873, 7.994, 24.163], [2.872, 1.272, 22.77], [1.063, 7.888, 20.548], [4.675, 1.293, 18.962], [9.873, 2.738, 24.17], [6.373, 2.738, 24.168], [8.144, 2.595, 20.869], [1.168, 1.178, 19.125], [8.122, 4.031, 24.544], [6.71, 2.526, 18.764], [2.871, 3.995, 22.587], [6.341, 5.091, 18.898], [2.82, 5.121, 18.906], [4.621, 0.156, 23.056], [1.118, 6.844, 24.592], [6.372, 1.272, 22.774], [8.148, 1.19, 19.403], [2.875, 3.756, 20.425], [8.123, 1.589, 24.59], [2.911, 9.076, 20.382], [9.823, 10.455, 18.98], [4.609, 5.136, 20.865], [1.156, 10.388, 20.849], [1.122, 9.284, 24.528], [1.181, 6.433, 19.151], [8.123, 0.159, 23.057], [4.858, 1.957, 17.038], [9.734, 2.486, 18.884], [6.319, 9.035, 20.409], [2.873, 2.738, 24.166], [5.333, 8.22, 16.49], [6.424, 10.473, 18.944], [8.098, 7.891, 20.573], [2.936, 1.832, 15.875], [0.013, 3.657, 17.048], [2.9, 7.644, 18.84], [3.68, 9.698, 12.69], [2.846, 2.43, 18.84], [8.299, 5.827, 17.129], [2.636, 5.934, 15.332], [7.044, 7.702, 15.454], [8.912, 3.047, 15.808], [6.759, 3.909, 16.568], [7.506, 7.764, 13.365], [0.966, 6.414, 16.895], [9.541, 7.464, 16.518], [10.321, 2.497, 13.872], [6.256, 9.381, 12.947], [1.677, 8.322, 13.76], [10.2, 6.82, 13.14]]}, "structure_after_r2SCAN": {"cell_angstrom": [10.5, 10.5, 30.0], "elements": "O O Si O Si O O O O O Si Si O O O O O O O Si O O Si O O O O O Si O O O O Si O Si O Si O O Si O O O Si O O O Si O Si Si Si Si Si O O O O O O O O O Si Si Si Si O Si O Si Hf O O O Hf Hf O O O O O O Hf Hf O O O O O O O O O O O O O O O Hf Hf O O Hf Hf O O Hf Hf O O O Hf O O Hf Hf Hf O Hf O O O O O Hf O O Hf Hf O Hf O O O O Hf Hf O O Hf Hf Bi O O La Bi O O O O La O O La Bi O Bi La O O O", "tags": "00010011011110000011101100110101000001010110010010111111110011111000000011221221212122212111122122222211211112222122112211212112221121111212111211111111111111111111", "positions_angstrom": [[3.497, 2.172, 6.503], [4.709, 10.22, 8.83], [0.591, 2.062, 8.865], [7.545, 2.558, 9.824], [2.102, 1.363, 6.513], [1.678, 7.81, 5.405], [0.735, 2.056, 10.475], [1.896, 5.703, 12.37], [9.574, 1.588, 8.521], [8.886, 0.019, 10.38], [7.009, 4.115, 10.033], [0.271, 5.666, 12.121], [3.943, 5.951, 10.676], [1.025, 2.388, 5.848], [9.637, 4.157, 6.596], [4.038, 8.484, 6.057], [7.383, 0.137, 8.472], [5.687, 0.768, 6.663], [5.502, 0.57, 11.037], [3.922, 7.426, 10.018], [10.491, 6.049, 10.553], [10.448, 8.305, 9.138], [4.545, 1.006, 9.792], [8.18, 5.122, 10.493], [1.365, 6.654, 7.786], [8.922, 6.267, 8.216], [8.479, 7.787, 10.419], [3.154, 10.154, 15.123], [2.509, 8.99, 6.163], [0.116, 9.056, 11.584], [2.26, 10.498, 5.638], [3.096, 1.131, 10.433], [4.19, 7.248, 8.434], [8.236, 1.189, 9.34], [9.948, 6.637, 5.87], [6.011, 10.142, 7.804], [7.526, 5.428, 6.176], [3.19, 9.102, 13.942], [5.747, 3.474, 6.578], [5.996, 4.008, 11.288], [4.978, 2.168, 7.117], [10.134, 4.281, 12.555], [2.772, 3.608, 10.997], [4.911, 2.234, 8.76], [9.001, 5.64, 6.724], [4.971, 8.384, 10.783], [5.216, 6.1, 6.538], [1.629, 1.094, 8.061], [2.164, 2.128, 11.29], [0.963, 3.523, 8.225], [5.147, 9.652, 11.819], [9.042, 6.325, 9.835], [5.817, 4.645, 12.823], [3.187, 4.979, 11.704], [9.582, 9.029, 10.347], [2.376, 7.927, 10.048], [4.099, 7.824, 14.391], [1.913, 1.799, 12.827], [6.573, 4.87, 8.63], [2.074, 9.091, 7.716], [9.703, 9.323, 14.034], [6.312, 3.728, 14.029], [1.614, 3.805, 14.886], [4.138, 4.689, 12.996], [0.21, 8.529, 13.117], [6.244, 4.941, 7.024], [4.938, 7.596, 7.066], [1.471, 7.997, 8.711], [6.199, 8.6, 7.338], [1.042, 6.544, 6.186], [1.518, 5.007, 5.903], [0.704, 3.779, 6.622], [10.01, 9.026, 19.955], [8.267, 10.355, 20.473], [6.533, 6.491, 22.308], [10.033, 3.968, 22.118], [6.568, 3.718, 20.022], [8.283, 5.376, 22.6], [8.279, 9.255, 24.054], [4.795, 6.238, 16.547], [6.533, 3.966, 22.116], [8.22, 5.107, 20.442], [3.032, 6.49, 22.31], [9.906, 7.7, 18.246], [4.782, 5.376, 22.6], [1.281, 0.128, 22.586], [8.286, 6.816, 24.12], [1.089, 1.625, 16.576], [10.032, 1.247, 22.3], [3.095, 10.446, 18.396], [6.472, 7.646, 18.283], [10.065, 5.214, 18.722], [4.847, 2.598, 20.023], [4.78, 9.256, 24.058], [4.783, 6.815, 24.123], [1.366, 5.121, 20.451], [6.53, 9.219, 22.104], [4.781, 4.002, 24.069], [10.033, 6.493, 22.298], [4.78, 1.56, 24.115], [10.033, 9.222, 22.102], [6.533, 7.965, 23.69], [4.714, 6.36, 18.75], [4.782, 10.367, 20.388], [3.032, 9.216, 22.104], [8.215, 6.336, 18.774], [10.041, 3.738, 20.084], [1.26, 2.585, 20.143], [6.286, 6.163, 12.851], [1.281, 5.376, 22.599], [10.033, 7.964, 23.685], [1.283, 4.002, 24.071], [1.282, 1.559, 24.117], [4.8, 7.836, 20.187], [3.032, 7.965, 23.691], [3.032, 1.243, 22.298], [1.22, 7.878, 20.108], [4.803, 1.271, 18.492], [10.032, 2.709, 23.698], [6.532, 2.708, 23.696], [8.294, 2.55, 20.42], [1.32, 1.157, 18.639], [8.281, 4.002, 24.072], [6.876, 2.513, 18.32], [3.031, 3.966, 22.115], [6.495, 5.085, 18.49], [2.983, 5.112, 18.442], [4.781, 0.127, 22.584], [1.278, 6.815, 24.12], [6.532, 1.243, 22.302], [8.307, 1.164, 18.932], [3.022, 3.727, 19.952], [8.282, 1.56, 24.118], [3.066, 9.064, 19.926], [9.982, 10.436, 18.503], [4.757, 5.099, 20.417], [1.307, 10.373, 20.37], [1.281, 9.254, 24.057], [1.341, 6.42, 18.735], [8.282, 0.13, 22.585], [5.008, 2.0, 16.598], [9.883, 2.466, 18.44], [6.476, 9.029, 19.951], [3.032, 2.709, 23.694], [5.469, 8.271, 16.211], [6.567, 10.459, 18.465], [8.248, 7.868, 20.139], [3.097, 1.871, 15.377], [0.214, 3.663, 16.647], [3.066, 7.641, 18.401], [3.718, 9.79, 12.566], [2.979, 2.429, 18.338], [8.46, 5.823, 16.722], [2.831, 5.904, 15.118], [7.252, 7.869, 15.248], [9.068, 3.022, 15.474], [6.87, 3.859, 16.268], [7.576, 7.802, 13.176], [1.106, 6.41, 16.551], [9.691, 7.45, 16.125], [10.249, 2.359, 13.624], [6.308, 9.428, 12.88], [1.736, 8.41, 13.648], [10.266, 6.902, 13.089]]}, "run_times": ["melt and quench of 2 cells with the learned potential PET-MAD, 64 runs (164 atoms): 2,328 to 7,603 s each on 4 vCPUs (AMD EPYC, Intel Xeon).", "r²SCAN relaxation, 128 runs (164 atoms): 131 to 1,027 s each on 16 vCPUs (AMD EPYC, Intel Xeon).", "HSE06 single point, 4 runs (164 atoms): 417 to 1,067 s each on 16 vCPUs (AMD EPYC, Intel Xeon)."]}